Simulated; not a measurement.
{"series": "on several surfaces: SiH₂(NHtBu)₂ binds at X–H and loses NHtBu as tBuNH₂", "what_changes": "the surface", "about": "These values are gathered from the members' own records, and the series may have further members that aren't given here. A pair of members is compared in the methods that have both. The methods disagree on it if two put it in opposite orders, each by more than any stated margin, and it's otherwise too close to tell if one is within that margin. Signs are counted likewise. A percentage is null where the mean size is within the margin. Agreement between methods doesn't show that they're right.", "quantities": [{"quantity": "the largest rise on the whole way from the reactants to the products, any desorption included, in eV", "methods_and_checks": [{"for": ["Si(100)-(2×1), with one H on each dimer atom"], "about": "Plane-wave PAW DFT on slabs in VASP 6.6.1, with no zero-point terms. A learned potential proposed the structures, r²SCAN+rVV10 converged them, and any other method is a single point on those. This sort of step hasn't been checked against measurements. Where 17 of our saddles' energies from the gas were set against experiments, mostly for small molecules on silicon and metals, r²SCAN+rVV10 was off by 0.38 eV on average (70% of their mean size), and too low in 16. On the same structures the error was 0.30 eV (55%) in rev-vdW-DF2, 0.28 eV (51%) in RPBE. These checks, and any counts of repeated searches, are from calculations in our DFT code, another code. On our DFT code's structures for 81 cases, VASP's barriers and energies differed from that code's by a mean 0.016 eV in r²SCAN+rVV10 (1.4% of their mean size), by 0.009 eV or less in HSE06-D3(BJ) and RPBE (under 1%), and by 0.031 eV in rev-vdW-DF2 (3%). In the 38 quickest of 64 cases that were repeated whole, r²SCAN+rVV10's values differed by a median 0.013 eV (1%). But three of those searches ended with another path or site, and had values up to fourfold, or 1.5 eV, apart. RPBE has no dispersion term, so can put a state that dispersion binds, as it does a large adsorbed molecule, far too high. The methods' agreement is therefore also counted without it. A value “on a cluster” is a hybrid's on the slab, corrected to the named method on a cluster that is cut from it, and so isn't independent of that hybrid's."}, {"for": ["amorphous InGaZnO₄ with 6.9 OH per nm²", "hydroxylated monoclinic HfO₂(-111), with 2.3 terminal OH and 2.3 bridging OH per nm²"], "about": "Plane-wave PAW DFT on slabs in VASP 6.6.1, with no zero-point terms. A learned potential proposed the structures, r²SCAN+rVV10 converged them, and any other method is a single point on those. This sort of step missed our check against measurements. Against 4 measured apparent activation energies, of silanes with silica's OH and of water with Al–CH₃, with zero-point terms added, r²SCAN+rVV10 was off by 0.27 eV on average (31% of their mean size), and too low in 2. On the same structures the error was 0.26 eV (30%) in HSE06-D3(BJ), 0.28 eV (33%) in rev-vdW-DF2, 0.48 eV (56%) in RPBE. Of 5 differences over 0.3 eV between those cases, r²SCAN+rVV10 had the right sign in 3, and was off by 0.45 eV (55%) on average. One reference was measured in supercritical CO₂, and one is our slope through two measured rates. No barrier of a metal precursor, or on a nitride, was checked. As a rough test of energies, one molecule's ligand exchanges in r²SCAN+rVV10 released this share of a whole cycle's measured heat, which includes the film's condensation: 72% for Al₂O₃. These checks, and any counts of repeated searches, are from calculations in our DFT code, another code. On our DFT code's structures for 81 cases, VASP's barriers and energies differed from that code's by a mean 0.016 eV in r²SCAN+rVV10 (1.4% of their mean size), by 0.009 eV or less in HSE06-D3(BJ) and RPBE (under 1%), and by 0.031 eV in rev-vdW-DF2 (3%). In the 38 quickest of 64 cases that were repeated whole, r²SCAN+rVV10's values differed by a median 0.013 eV (1%). But three of those searches ended with another path or site, and had values up to fourfold, or 1.5 eV, apart. RPBE has no dispersion term, so can put a state that dispersion binds, as it does a large adsorbed molecule, far too high. The methods' agreement is therefore also counted without it."}], "members": [{"member": "Si(100)-(2×1), with one H on each dimer atom", "note": "Its value was withheld."}, {"member": "amorphous InGaZnO₄ with 6.9 OH per nm²", "note": "Its own record lists a doubt. Its largest rise ends at a product far above its lowest. It lies at whichever site of one amorphous patch its own search chose, so a difference from another member can be that of their sites.", "r²SCAN+rVV10": 1.17, "HSE06-D3(BJ)": 1.15, "rev-vdW-DF2": 0.98, "RPBE": 1.11}, {"member": "hydroxylated monoclinic HfO₂(-111), with 2.3 terminal OH and 2.3 bridging OH per nm²", "note": "Its own record lists a doubt. Its largest rise ends at a product far above its lowest. ", "r²SCAN+rVV10": 0.92, "HSE06-D3(BJ)": 0.94, "rev-vdW-DF2": 0.82, "RPBE": 1.27}], "agreement": {"margin": 0.03, "all methods but RPBE": {"on_each_member's_sign": {"agree": 2, "disagree": 0}, "on_each_pair's_order": {"agree": 1, "disagree": 0}}, "all methods": {"on_each_member's_sign": {"agree": 2, "disagree": 0}, "on_each_pair's_order": {"agree": 0, "disagree": 1}}, "HSE06-D3(BJ) against r²SCAN+rVV10": {"on_each_member's_sign": {"agree": 2, "disagree": 0}, "on_each_pair's_order": {"agree": 1, "disagree": 0}, "mean_difference": 0.0, "mean_absolute_difference_as_percent_of_the_mean_size": 1.9, "mean_absolute_difference_in_changes_between_members_as_percent_of_their_mean_size": 16.0}, "rev-vdW-DF2 against r²SCAN+rVV10": {"on_each_member's_sign": {"agree": 2, "disagree": 0}, "on_each_pair's_order": {"agree": 1, "disagree": 0}, "mean_difference": -0.145, "mean_absolute_difference_as_percent_of_the_mean_size": 13.9, "mean_absolute_difference_in_changes_between_members_as_percent_of_their_mean_size": 36.0}, "RPBE against r²SCAN+rVV10": {"on_each_member's_sign": {"agree": 2, "disagree": 0}, "on_each_pair's_order": {"agree": 0, "disagree": 1}, "mean_difference": 0.145, "mean_absolute_difference_as_percent_of_the_mean_size": 19.6, "mean_absolute_difference_in_changes_between_members_as_percent_of_their_mean_size": 164.0}}}, {"quantity": "the adsorption energy, in eV"}, {"quantity": "the reaction energy, in eV", "methods_and_checks": [{"for": ["Si(100)-(2×1), with one H on each dimer atom"], "about": "Plane-wave PAW DFT on slabs in VASP 6.6.1, with no zero-point terms. A learned potential proposed the structures, r²SCAN+rVV10 converged them, and any other method is a single point on those. This sort of step hasn't been checked against measurements. Where 17 of our saddles' energies from the gas were set against experiments, mostly for small molecules on silicon and metals, r²SCAN+rVV10 was off by 0.38 eV on average (70% of their mean size), and too low in 16. On the same structures the error was 0.30 eV (55%) in rev-vdW-DF2, 0.28 eV (51%) in RPBE. These checks, and any counts of repeated searches, are from calculations in our DFT code, another code. On our DFT code's structures for 81 cases, VASP's barriers and energies differed from that code's by a mean 0.016 eV in r²SCAN+rVV10 (1.4% of their mean size), by 0.009 eV or less in HSE06-D3(BJ) and RPBE (under 1%), and by 0.031 eV in rev-vdW-DF2 (3%). In the 38 quickest of 64 cases that were repeated whole, r²SCAN+rVV10's values differed by a median 0.013 eV (1%). But three of those searches ended with another path or site, and had values up to fourfold, or 1.5 eV, apart. RPBE has no dispersion term, so can put a state that dispersion binds, as it does a large adsorbed molecule, far too high. The methods' agreement is therefore also counted without it. A value “on a cluster” is a hybrid's on the slab, corrected to the named method on a cluster that is cut from it, and so isn't independent of that hybrid's."}, {"for": ["amorphous InGaZnO₄ with 6.9 OH per nm²", "hydroxylated monoclinic HfO₂(-111), with 2.3 terminal OH and 2.3 bridging OH per nm²"], "about": "Plane-wave PAW DFT on slabs in VASP 6.6.1, with no zero-point terms. A learned potential proposed the structures, r²SCAN+rVV10 converged them, and any other method is a single point on those. This sort of step missed our check against measurements. Against 4 measured apparent activation energies, of silanes with silica's OH and of water with Al–CH₃, with zero-point terms added, r²SCAN+rVV10 was off by 0.27 eV on average (31% of their mean size), and too low in 2. On the same structures the error was 0.26 eV (30%) in HSE06-D3(BJ), 0.28 eV (33%) in rev-vdW-DF2, 0.48 eV (56%) in RPBE. Of 5 differences over 0.3 eV between those cases, r²SCAN+rVV10 had the right sign in 3, and was off by 0.45 eV (55%) on average. One reference was measured in supercritical CO₂, and one is our slope through two measured rates. No barrier of a metal precursor, or on a nitride, was checked. As a rough test of energies, one molecule's ligand exchanges in r²SCAN+rVV10 released this share of a whole cycle's measured heat, which includes the film's condensation: 72% for Al₂O₃. These checks, and any counts of repeated searches, are from calculations in our DFT code, another code. On our DFT code's structures for 81 cases, VASP's barriers and energies differed from that code's by a mean 0.016 eV in r²SCAN+rVV10 (1.4% of their mean size), by 0.009 eV or less in HSE06-D3(BJ) and RPBE (under 1%), and by 0.031 eV in rev-vdW-DF2 (3%). In the 38 quickest of 64 cases that were repeated whole, r²SCAN+rVV10's values differed by a median 0.013 eV (1%). But three of those searches ended with another path or site, and had values up to fourfold, or 1.5 eV, apart. RPBE has no dispersion term, so can put a state that dispersion binds, as it does a large adsorbed molecule, far too high. The methods' agreement is therefore also counted without it."}], "members": [{"member": "Si(100)-(2×1), with one H on each dimer atom", "note": "Its own record lists a doubt.", "r²SCAN+rVV10": 0.16, "HSE06-D3(BJ)": -0.06, "rev-vdW-DF2": 0.07, "RPBE": 0.27}, {"member": "amorphous InGaZnO₄ with 6.9 OH per nm²", "note": "Its own record lists a doubt. Its largest rise ends at a product far above its lowest. It lies at whichever site of one amorphous patch its own search chose, so a difference from another member can be that of their sites.", "r²SCAN+rVV10": -1.32, "HSE06-D3(BJ)": -1.4, "rev-vdW-DF2": -1.23, "RPBE": -0.6}, {"member": "hydroxylated monoclinic HfO₂(-111), with 2.3 terminal OH and 2.3 bridging OH per nm²", "note": "Its own record lists a doubt. Its largest rise ends at a product far above its lowest. ", "r²SCAN+rVV10": -1.76, "HSE06-D3(BJ)": -1.95, "rev-vdW-DF2": -1.44, "RPBE": -0.31}], "agreement": {"margin": 0.03, "all methods but RPBE": {"on_each_member's_sign": {"agree": 2, "disagree": 1}, "on_each_pair's_order": {"agree": 3, "disagree": 0}}, "all methods": {"on_each_member's_sign": {"agree": 2, "disagree": 1}, "on_each_pair's_order": {"agree": 2, "disagree": 1}}, "HSE06-D3(BJ) against r²SCAN+rVV10": {"on_each_member's_sign": {"agree": 2, "disagree": 1}, "on_each_pair's_order": {"agree": 3, "disagree": 0}, "mean_difference": -0.163, "mean_absolute_difference_as_percent_of_the_mean_size": 15.1, "mean_absolute_difference_in_changes_between_members_as_percent_of_their_mean_size": 7.3}, "rev-vdW-DF2 against r²SCAN+rVV10": {"on_each_member's_sign": {"agree": 3, "disagree": 0}, "on_each_pair's_order": {"agree": 3, "disagree": 0}, "mean_difference": 0.107, "mean_absolute_difference_as_percent_of_the_mean_size": 15.4, "mean_absolute_difference_in_changes_between_members_as_percent_of_their_mean_size": 21.4}, "RPBE against r²SCAN+rVV10": {"on_each_member's_sign": {"agree": 3, "disagree": 0}, "on_each_pair's_order": {"agree": 2, "disagree": 1}, "mean_difference": 0.76, "mean_absolute_difference_as_percent_of_the_mean_size": 70.4, "mean_absolute_difference_in_changes_between_members_as_percent_of_their_mean_size": 69.8}}}]}